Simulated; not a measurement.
{"formula": "AgMn6(P3O10)(P2O7)2", "space_group": "P2_1/m", "property": "a calculation that gave no result", "of": {"calculation": "magnetocrystalline anisotropy", "settings": {"functional": "r2SCAN", "self-consistent": false}}, "method": {"name": "magnetocrystalline anisotropy, for the crystal as relaxed in r²SCAN+U (U = 1.7 eV on Mn)", "program": "dft"}, "notes": ["The remaining notes are on the crystal's structure and ground state.", "In our tests on oxides of divalent Mn or Ni, the gap in r²SCAN with a U was mostly too narrow, by up to 1.8 eV.", "r²SCAN+U can choose the wrong magnetic order, or give one to a crystal that really has none."], "caution": "The crystal's structure or ground state is in some doubt; see the notes after the results.", "structure": {"cell": {"a": 5.361, "b": 26.701, "c": 6.587, "beta": 107.35}, "sites": [["Ag", "2e", 0.2415, 0.25, 0.4117], ["Mn", "4f", 0.1234, 0.6836, 0.2797], ["Mn", "4f", 0.1835, 0.5441, 0.6853], ["Mn", "4f", 0.2111, 0.0984, 0.0856], ["P", "2e", 0.4544, 0.25, 0.9137], ["P", "4f", 0.2463, 0.6679, 0.8075], ["P", "4f", 0.2894, 0.5244, 0.2048], ["P", "4f", 0.3168, 0.11, 0.6145], ["O", "2e", 0.1664, 0.25, 0.7954], ["O", "2e", 0.6366, 0.25, 0.7772], ["O", "4f", 0.0674, 0.6651, 0.9483], ["O", "4f", 0.1175, 0.6944, 0.5992], ["O", "4f", 0.1277, 0.5481, 0.9973], ["O", "4f", 0.1387, 0.5211, 0.3672], ["O", "4f", 0.142, 0.0957, 0.394], ["O", "4f", 0.1558, 0.1227, 0.7648], ["O", "4f", 0.3856, 0.6195, 0.7899], ["O", "4f", 0.4116, 0.0256, 0.1741], ["O", "4f", 0.4578, 0.0584, 0.7053], ["O", "4f", 0.488, 0.6498, 0.3895], ["O", "4f", 0.4952, 0.7035, 0.9328]], "relaxed_in": "r²SCAN+U (U = 1.7 eV on Mn)", "starting_structure": "a measured one from the Crystallography Open Database"}, "ground_state": {"method": "r²SCAN+U", "program": "dft", "energy_above_hull_meV_per_atom": 0, "magnetic_order": "ferrimagnetic", "kind_of_order_is_decided_in_this_method": false}, "notes_on_the_results": {"notes": ["The anisotropy is not settled, since the spins' response to spin–orbit coupling comes out unstable. An unstable response may be the method's fault, or the calculated collinear order may be no minimum.", "The remaining notes are on the crystal's structure and ground state.", "The magnetic order is undecided, since the lowest states are too close to rank with confidence.", "The gap depends on the order: in r²SCAN+U and on the same k-points, another state, with opposed spins and no net moment, has a gap that is 0.14 eV wider."]}, "run_times": {"this_calculation": ["r²SCAN single point with force-theorem magnetic anisotropy, stopped by an error, 2 runs (76 atoms, 20 k-points, spin-polarised): 16 to 18 min each on 16 vCPUs (AMD EPYC).", "r²SCAN single point with force-theorem magnetic anisotropy, stopped by an error (76 atoms, 20 k-points, spin-polarised): 10 min on 32 vCPUs (AMD EPYC).", "Together these used 15 vCPU-hours."]}}